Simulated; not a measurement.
{"formula": "Fe3Ni7", "space_group": "C2/m", "property": "orbital make-up of the electronic states", "method": {"name": "r²SCAN, with Löwdin's projections of the states", "program": "our DFT code", "known_error": "In our tests on 61 crystals, our DFT code and VASP agreed within 0.05 eV on a centre and 1 point on a share nine times in ten, but another choice of orbitals often changes a share by 10 to 60% of itself, and typically moves a centre by 0.1 eV, or by 0.3 for an early metal's d and 0.7 for a metal's p."}, "notes": ["Our DFT code projects the states on free atoms' orbitals, made orthogonal by Löwdin's method, and our own script averages over energy, so counts and shares are approximate.", "A shell's centre is the mean energy of the middle 80% of its filled states, over all its element's atoms, and its marks are the means around their 10% and 90% points. Its count includes its share of the bonds, so a formally empty shell has one too.", "Energies are from the Fermi level, and states are counted down to −12 eV. A shell may have gaps between its marks, so its centre is a mean and needn't be a level. Weight in a distant band can pull a mark far out, and the centre too.", "Densities of states are of both spins, and are converged to about 5%, except beside narrow peaks and in dips. Those at the Fermi level are averaged over about 0.1 eV, so beside a steep edge they take in its tail.", "The rest of the states lies in shells that aren't named, such as most elements' outer s, or in no orbital, as between the atoms. Most metals' empty p shells aren't projected on, so their neighbours' counts and shares take in part of that weight.", "The remaining notes are on the crystal's structure and ground state.", "r²SCAN puts the magnetic metals Cr, Fe and Co too low in energy beside many of their compounds, so one that has been made can seem unstable, most of all where that element is among its competing phases.", "r²SCAN can give a metal moments that are too large, or that the real one lacks, and can choose the wrong order."], "structure": {"cell": {"a": 12.756, "b": 3.531, "c": 4.97, "beta": 102.17}, "sites": [["Fe", "2a", 0, 0, 0], ["Fe", "4i", 0.1968, 0, 0.6117], ["Ni", "2c", 0, 0, 0.5], ["Ni", "4i", 0.2003, 0, 0.1079], ["Ni", "4i", 0.3993, 0, 0.6935], ["Ni", "4i", 0.4014, 0, 0.1967]], "relaxed_in": "r²SCAN", "starting_structure": "a calculated one from the Alexandria database"}, "values": {"filled_shells": {"Fe 3d": {"electrons_per_atom": 6.6, "centre_eV": -3.64, "lower_mark_eV": -5.5, "upper_mark_eV": -1.4}, "Ni 3d": {"electrons_per_atom": 8.8, "centre_eV": -2.47, "lower_mark_eV": -4.4, "upper_mark_eV": -1.1}}, "states_at_the_fermi_level_per_eV_per_atom": 0.6, "mean_states_per_eV_per_atom_in_ranges_from_the_fermi_level": {"−1.5 to 0 eV": 1.17, "−0.3 to 0 eV": 0.57, "0 to 0.3 eV": 0.73, "0 to 1.5 eV": 0.97}, "shares_at_the_fermi_level_percent": {"Ni 3d": 64, "Fe 3d": 20, "the rest": 16}, "states_at_the_fermi_level_per_eV_per_atom_of_its_element": {"Fe 3d": 0.4, "Ni 3d": 0.56}}, "ground_state": {"method": "r²SCAN", "program": "our DFT code", "energy_above_hull_meV_per_atom": 14, "magnetic_order": "ferromagnetic"}, "notes_on_the_results": {"notes": ["Within 1.5 eV of the Fermi level the density of states, per eV and atom and averaged over about 0.1 eV, is highest (3.25) at the lower end of that range. Within 1.5 eV of the Fermi level it is lowest (0.50) at −0.30 eV."]}, "run_times": {"this_property": ["Our DFT code, r²SCAN single point with density of states (10 atoms, 847 k-points, 5,054-point k-mesh for the density of states, spin-polarised): 3.1 min on 16 vCPUs (AMD EPYC)."]}}